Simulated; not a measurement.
{"formula": "C7H16N2O4", "space_group": "P2_1", "property": "refractive index and optical absorption", "method": {"name": "r²SCAN+rVV10 by independent particles, moved to HSE06's gap, without excitons, local fields, phonons or spin–orbit coupling", "program": "dft", "known_error": "In our tests on three crystals of molecules or rare-gas atoms the refractive index was 6 to 9% too high, partly because their relaxed cells are denser than the measured ones."}, "notes": ["The onsets rest on HSE06's gap, which is too narrow in such crystals, and leave out excitons, which lower a real edge and so take back much of that error, or reverse it. In our two tests, that gap lay 0.3 and 0.4 eV above the measured edge of absorption.", "Coordinates of k are in the reciprocal axes of the conventional cell.", "The remaining notes are on the crystal's structure and ground state.", "In a crystal of molecules, the gap in r²SCAN+rVV10 was typically 35 to 45% narrower than by G₀W₀ in our tests."], "values": {"refractive_index_at_long_wavelengths": 1.56, "electronic_permittivity": 2.43, "refractive_index_at_589_nm": 1.57, "refractive_index_at_589_nm_by_polarisation": {"at 36° from c": 1.56, "along b": 1.57, "at 33° from a": 1.59}, "birefringence_at_long_wavelengths": 0.031, "birefringence_at_589_nm": 0.033, "abbe_number": 66, "onset_of_direct_absorption_at_1_per_μm_eV": 6.94, "onset_above_band_gap_eV": 0.65, "onset_of_direct_absorption_at_10_per_μm_eV": 7.7, "direct_absorption_at_589_nm_per_μm": 0, "efficiency_of_an_ideal_solar_cell_0.5_μm_thick_by_direct_absorption_percent": 0.0}, "structure": {"cell": {"a": 5.367, "b": 7.443, "c": 11.79, "beta": 92.54}, "sites": [["C", "2a", 0.1036, 0, 0.1891], ["C", "2a", 0.1365, 0.7505, 0.725], ["C", "2a", 0.1157, 0.1595, 0.2702], ["C", "2a", 0.3596, 0.2213, 0.9333], ["C", "2a", 0.3397, 0.6709, 0.4319], ["C", "2a", 0.3627, 0.9284, 0.167], ["C", "2a", 0.3678, 0.7708, 0.084], ["H", "2a", -0.0156, 0.9894, 0.657], ["H", "2a", -0.0119, 0.8943, 0.2245], ["H", "2a", 0.0144, 0.0414, 0.1081], ["H", "2a", 0.0434, 0.625, 0.128], ["H", "2a", 0.1111, 0.8547, 0.5608], ["H", "2a", 0.198, 0.8025, 0.8081], ["H", "2a", 0.1786, 0.1152, 0.3555], ["H", "2a", 0.2772, 0.6566, 0.6966], ["H", "2a", 0.2524, 0.2568, 0.2414], ["H", "2a", 0.2965, 0.9764, 0.6502], ["H", "2a", 0.273, 0.808, 0.0036], ["H", "2a", 0.2747, 0.4972, 0.0822], ["H", "2a", 0.3045, 0.5885, 0.2123], ["H", "2a", 0.4588, 0.8869, 0.2469], ["H", "2a", 0.4735, 0.0367, 0.1317], ["H", "2a", 0.5081, 0.2163, 0.5075], ["O", "2a", 0.1288, 0.7402, 0.439], ["O", "2a", 0.245, 0.306, 0.0066], ["O", "2a", 0.267, 0.1025, 0.868], ["O", "2a", 0.3951, 0.5521, 0.3609], ["N", "2a", 0.1304, 0.904, 0.6443], ["N", "2a", 0.2391, 0.6121, 0.1299]], "relaxed_in": "r²SCAN+rVV10", "starting_structure": "a measured one from the Crystallography Open Database"}, "ground_state": {"method": "r²SCAN+rVV10", "program": "dft", "energy_above_hull_meV_per_atom": 88, "magnetic_order": "none"}, "notes_on_the_results": {"notes": ["Every transition is moved up by 1.33 eV, which makes the least direct gap 6.33 eV, as in HSE06. The band gap in HSE06 is 6.29 eV, and without phonons nothing is absorbed between the two.", "The transition across r²SCAN+rVV10's least direct gap, at a point near k = (0.32, 0, 0.1), is forbidden or nearly so: its Kane energy 2|p|²/m is under 0.01 eV. The first transition at that point whose mean Kane energy is 1 eV or more lies 1.89 eV higher.", "Direct absorption that is under 1 per μm, but can still matter in a thick piece, begins at the least direct gap of 6.33 eV.", "Some polarisation reaches 1 per μm at 6.82 eV, and at 7.15 eV all of them do, a spread of 0.33 eV. The first polarisation lies at 43° from c and the last along b, 90° apart.", "Up to 13 eV, the mean ε₂, smoothed by 0.1 eV, has peaks of 2.6 at 8.0 eV, 1.7 at 9.7 eV and 2.0 at 11.2 eV."]}, "run_times": {"this_property": ["HSE06 single point with band energies (58 atoms, 18 k-points, bands at 8 k-points): 35 s on 16 vCPUs (Intel Xeon).", "r²SCAN+rVV10 single point with independent-particle optics (58 atoms, 36 k-points, 18-point k-mesh for the optics, 203 bands, k·p interpolation between the k-points): 48 s on 16 vCPUs (Intel Xeon).", "r²SCAN+rVV10 single point with independent-particle optics (58 atoms, 36 k-points, 1 k-point for the optics, 88 empty bands): 33 s on 16 vCPUs (Intel Xeon).", "Together these used 31 vCPU-minutes."]}}